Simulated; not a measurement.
{"formula": "LaZn3Ga", "space_group": "I4mm", "property": "plasma frequency and Fermi velocity", "method": {"name": "r²SCAN", "program": "The DFT code and BoltzTraP2 26.3.1", "known_error": "In our tests on 28 metals, its plasma frequencies missed the measured ones by 13% in the median and were mostly too high, most of all in the magnets Fe and FeSn, at 1.7 and 2.6 times the measured."}, "notes": ["BoltzTraP2 interpolated the bands from 180 irreducible k-points. The sums over the Fermi surface are at 300 K, without spin–orbit coupling. The plasma frequency is Drude's, unscreened. All electrons are taken to have one mean free path λ, which isn't calculated. Correlations that make electrons heavier are left out."], "structure": {"cell": {"a": 4.304, "c": 10.478}, "sites": [["La", "2a", 0, 0, 0], ["Zn", "2a", 0, 0, 0.3779], ["Zn", "4b", 0, 0.5, 0.2492], ["Ga", "2a", 0, 0, 0.6157]], "relaxed_in": "r²SCAN", "starting_structure": "a calculated one from the Alexandria database"}, "values": {"plasma_frequency_eV": 5.39, "rms_fermi_velocity_1e5_m_per_s": 7.7, "resistivity_times_mean_free_path_1e-16_ohm_m2": 13.6, "lowest_plasma_frequency_eV": 5.32, "highest_plasma_frequency_eV": 5.53, "resistivity_times_mean_free_path_along_best_axis_1e-16_ohm_m2": 13.3, "resistivity_times_mean_free_path_along_worst_axis_1e-16_ohm_m2": 13.8}, "ground_state": {"method": "r²SCAN", "program": "dft", "energy_above_hull_meV_per_atom": 0, "magnetic_order": "none"}, "notes_on_the_results": {"notes": ["The plasma frequency is 5.32 eV in the ab plane and 5.53 along c, with a root mean square of 5.39. On their own k-mesh, these sums have 0.36 states per eV and atom at the Fermi level.", "The resistivity times λ is 13.8 × 10⁻¹⁶ Ω m² in the ab plane and 13.3 along c, with a harmonic mean of 13.6."]}, "run_times": {"this_property": ["r²SCAN single point with band energies, 3 runs (5 atoms, 512 k-points): from 13 s (bands at 89 k-points) to 24 s (bands at 320 k-points) on 4 vCPUs (AMD EPYC), summing to 58 s.", "BoltzTraP2, band interpolation and Boltzmann transport, 2 runs (5 atoms, 3 bands): 7 s (89 irreducible k-points) and 8 s (180 irreducible k-points) on 4 vCPUs (Intel Xeon).", "Together these used 4.9 vCPU-minutes."]}}